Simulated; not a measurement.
{"series": "the step X–H → bare X + H in a nearby bond, in a cell of charge +1 (X is the site's own atom), at the dangling bonds in a stack of HfO₂ on Ge(001)", "what_changes": "the site", "about": "These values are gathered from the members' own records, and the series may have further members that aren't given here. A pair of members is compared in the methods that have both. The methods disagree on it if two put it in opposite orders, each by more than any stated margin, and it's otherwise too close to tell if one is within that margin. Signs are counted likewise. A percentage is null where the mean size is within the margin. Agreement between methods doesn't show that they're right.", "quantities": [{"quantity": "the barrier from the start, in eV", "methods_and_checks": ["Plane-wave PAW DFT, with waves that fade out about a cutoff of 510 eV and end at 561, the one k-point (¼, ¼, ¼) and 0.01 eV of Gaussian smearing. A learned potential proposed each route, and r²SCAN and HSE06 each relaxed its ends and its elastic band, unless a member's note says otherwise. The other hybrids are single points on HSE06's path, and the other functionals on r²SCAN's. Each member has its own lowest route, so the partner atoms can differ, as well as what the series changes. A route has a start and an end. Each is this route's own local minimum, with the reactants or the products side by side, and their lowest form can lie well under it. Against 10 measured activation energies of H₂'s reaction with dangling bonds and of the H's loss, with zero-point terms, HSE06 was 0.35 eV off on average (16% of their size). That missed our marks, but beat predicting no change between like cases. The others' mean misses were: HISS 0.36 eV (17%), r²SCAN 0.39 eV (18%). At the Si and Ge of a channel, its barriers counted from H₂ in the gas were on average 0.33 eV too low (21%), and its energies to free an H atom 0.48 eV too high (18%). Some of the measured barriers count from H₂ dissolved in the oxide, which could move that first error by 0.1 eV (6%) either way. Those are all in Si, SiGe, SiC or SiO₂, and no other material's, passivant's or step's energy was checked. For HfO₂ on Ge(001), the HSE06 barrier for holes from Ge into amorphous HfO₂, as a mean over its interfaces, is 0.86 eV (32%) under the median of 6 laboratories' measurements, which span 0.6 eV. For HfO₂ on Ge(001), the HSE06 barrier for electrons from Ge into amorphous HfO₂, as a mean over its interfaces, is 1.05 eV (53%) over the median of 3 laboratories' measurements. "], "members": [{"member": "a dangling bond on Ge, backed by three Ge, at H107, 0.7 Å into the Ge from interface 2, the lower (001) face of Ge under HfO₂", "note": "In r²SCAN the program warned that an end may lie above its minimum, which would make the barrier from it too low. In r²SCAN the path dips at least 0.08 eV under its end on that side of the top, so the barrier from that dip is higher. The hybrids' values are single points on r²SCAN's path. In HSE06, HISS and r²SCAN throughout the step a carrier stays in the stack's own bands, or on atoms further from the site, so the reacting atoms have another charge than the cell's, and the energies have no correction.", "HSE06": 1.67, "HISS": 1.91, "r²SCAN": 1.64}, {"member": "a dangling bond on Ge, backed by two Ge and one O, at H105, 0.4 Å into the Ge from interface 2, the lower (001) face of Ge under HfO₂", "note": "In r²SCAN the path passes a well of at least 0.37 eV, so it is more than one step, and only one of its tops was climbed. The hybrids' values are single points on r²SCAN's path. In HSE06, HISS and r²SCAN throughout the step a carrier stays in the stack's own bands, or on atoms further from the site, so the reacting atoms have another charge than the cell's, and the energies have no correction.", "HISS": 2.0}]}, {"quantity": "the reverse barrier, in eV", "methods_and_checks": ["Plane-wave PAW DFT, with waves that fade out about a cutoff of 510 eV and end at 561, the one k-point (¼, ¼, ¼) and 0.01 eV of Gaussian smearing. A learned potential proposed each route, and r²SCAN and HSE06 each relaxed its ends and its elastic band, unless a member's note says otherwise. The other hybrids are single points on HSE06's path, and the other functionals on r²SCAN's. Each member has its own lowest route, so the partner atoms can differ, as well as what the series changes. A route has a start and an end. Each is this route's own local minimum, with the reactants or the products side by side, and their lowest form can lie well under it. Against 10 measured activation energies of H₂'s reaction with dangling bonds and of the H's loss, with zero-point terms, HSE06 was 0.35 eV off on average (16% of their size). That missed our marks, but beat predicting no change between like cases. The others' mean misses were: HISS 0.36 eV (17%), r²SCAN 0.39 eV (18%). At the Si and Ge of a channel, its barriers counted from H₂ in the gas were on average 0.33 eV too low (21%), and its energies to free an H atom 0.48 eV too high (18%). Some of the measured barriers count from H₂ dissolved in the oxide, which could move that first error by 0.1 eV (6%) either way. Those are all in Si, SiGe, SiC or SiO₂, and no other material's, passivant's or step's energy was checked. For HfO₂ on Ge(001), the HSE06 barrier for holes from Ge into amorphous HfO₂, as a mean over its interfaces, is 0.86 eV (32%) under the median of 6 laboratories' measurements, which span 0.6 eV. For HfO₂ on Ge(001), the HSE06 barrier for electrons from Ge into amorphous HfO₂, as a mean over its interfaces, is 1.05 eV (53%) over the median of 3 laboratories' measurements. "], "members": [{"member": "a dangling bond on Ge, backed by three Ge, at H107, 0.7 Å into the Ge from interface 2, the lower (001) face of Ge under HfO₂", "note": "In r²SCAN the program warned that an end may lie above its minimum, which would make the barrier from it too low. In r²SCAN the path dips at least 0.08 eV under its end on that side of the top, so the barrier from that dip is higher. The hybrids' values are single points on r²SCAN's path. In HSE06, HISS and r²SCAN throughout the step a carrier stays in the stack's own bands, or on atoms further from the site, so the reacting atoms have another charge than the cell's, and the energies have no correction.", "HSE06": 0.34, "HISS": 0.39, "r²SCAN": 0.38}, {"member": "a dangling bond on Ge, backed by three Ge, at H94, 0.6 Å into the Ge from interface 1, the upper (001) face of Ge under HfO₂", "note": "In HSE06 and r²SCAN the program warned that an end may lie above its minimum, which would make the barrier from it too low. In HSE06 an atom over 5 Å away moves by over 0.4 Å between the ends, so the energies may include a change in the stack itself. In HSE06 the path from the end has to climb at least 2.12 eV out of a well past the top, which is more than its barrier. So no rate is given that way. In HSE06 the path passes a well of at least 2.12 eV, so it is more than one step, and only one of its tops was climbed. In HSE06 the path dips at least 0.97 eV under its start on that side of the top, so the barrier from that dip is higher. In r²SCAN the path from the end has to climb at least 1.83 eV out of a well past the top, which is more than its barrier. So no rate is given that way. In r²SCAN the path passes a well of at least 1.83 eV, so it is more than one step, and only one of its tops was climbed. In r²SCAN the path dips at least 0.76 eV under its start on that side of the top, so the barrier from that dip is higher. The two paths differ in whether O93–Hf137, Hf119–O125, Hf119–O190, Hf128–O196, O150–Hf202, O151–Hf177, Hf153–O198, O125–Hf202 and Hf131–O198 change, so some of the functionals' spread may come from that.", "HSE06": 0.57, "HISS": 0.72, "r²SCAN": 0.47}, {"member": "a dangling bond on Ge, backed by two Ge and one O, at H105, 0.4 Å into the Ge from interface 2, the lower (001) face of Ge under HfO₂", "note": "In r²SCAN the path passes a well of at least 0.37 eV, so it is more than one step, and only one of its tops was climbed. The hybrids' values are single points on r²SCAN's path. In HSE06, HISS and r²SCAN throughout the step a carrier stays in the stack's own bands, or on atoms further from the site, so the reacting atoms have another charge than the cell's, and the energies have no correction.", "HSE06": 0.5, "HISS": 0.6, "r²SCAN": 0.52}], "agreement": {"margin": 0.05, "all methods": {"on_each_member's_sign": {"agree": 3, "disagree": 0}, "on_each_pair's_order": {"agree": 2, "disagree": 0, "too_close_to_tell": 1}}, "HISS against HSE06": {"on_each_member's_sign": {"agree": 3, "disagree": 0}, "on_each_pair's_order": {"agree": 3, "disagree": 0}, "mean_difference": 0.1, "mean_absolute_difference_as_percent_of_the_mean_size": 21.3, "mean_absolute_difference_in_changes_between_members_as_percent_of_their_mean_size": 43.5}, "r²SCAN against HSE06": {"on_each_member's_sign": {"agree": 3, "disagree": 0}, "on_each_pair's_order": {"agree": 2, "disagree": 0, "too_close_to_tell": 1}, "mean_difference": -0.0133, "mean_absolute_difference_as_percent_of_the_mean_size": 11.3, "mean_absolute_difference_in_changes_between_members_as_percent_of_their_mean_size": 60.9}}}, {"quantity": "the reaction energy, in eV", "methods_and_checks": ["Plane-wave PAW DFT, with waves that fade out about a cutoff of 510 eV and end at 561, the one k-point (¼, ¼, ¼) and 0.01 eV of Gaussian smearing. A learned potential proposed each route, and r²SCAN and HSE06 each relaxed its ends and its elastic band, unless a member's note says otherwise. The other hybrids are single points on HSE06's path, and the other functionals on r²SCAN's. Each member has its own lowest route, so the partner atoms can differ, as well as what the series changes. A route has a start and an end. Each is this route's own local minimum, with the reactants or the products side by side, and their lowest form can lie well under it. Against 10 measured activation energies of H₂'s reaction with dangling bonds and of the H's loss, with zero-point terms, HSE06 was 0.35 eV off on average (16% of their size). That missed our marks, but beat predicting no change between like cases. The others' mean misses were: HISS 0.36 eV (17%), r²SCAN 0.39 eV (18%). At the Si and Ge of a channel, its barriers counted from H₂ in the gas were on average 0.33 eV too low (21%), and its energies to free an H atom 0.48 eV too high (18%). Some of the measured barriers count from H₂ dissolved in the oxide, which could move that first error by 0.1 eV (6%) either way. Those are all in Si, SiGe, SiC or SiO₂, and no other material's, passivant's or step's energy was checked. For HfO₂ on Ge(001), the HSE06 barrier for holes from Ge into amorphous HfO₂, as a mean over its interfaces, is 0.86 eV (32%) under the median of 6 laboratories' measurements, which span 0.6 eV. For HfO₂ on Ge(001), the HSE06 barrier for electrons from Ge into amorphous HfO₂, as a mean over its interfaces, is 1.05 eV (53%) over the median of 3 laboratories' measurements. "], "members": [{"member": "a dangling bond on Ge, backed by three Ge, at H107, 0.7 Å into the Ge from interface 2, the lower (001) face of Ge under HfO₂", "note": "In r²SCAN the program warned that an end may lie above its minimum, which would make the barrier from it too low. In r²SCAN the path dips at least 0.08 eV under its end on that side of the top, so the barrier from that dip is higher. The hybrids' values are single points on r²SCAN's path. In HSE06, HISS and r²SCAN throughout the step a carrier stays in the stack's own bands, or on atoms further from the site, so the reacting atoms have another charge than the cell's, and the energies have no correction.", "HSE06": 1.33, "HISS": 1.52, "r²SCAN": 1.26}, {"member": "a dangling bond on Ge, backed by two Ge and one O, at H105, 0.4 Å into the Ge from interface 2, the lower (001) face of Ge under HfO₂", "note": "In r²SCAN the path passes a well of at least 0.37 eV, so it is more than one step, and only one of its tops was climbed. The hybrids' values are single points on r²SCAN's path. In HSE06, HISS and r²SCAN throughout the step a carrier stays in the stack's own bands, or on atoms further from the site, so the reacting atoms have another charge than the cell's, and the energies have no correction.", "HSE06": 1.2, "HISS": 1.4, "r²SCAN": 1.14}], "agreement": {"margin": 0.05, "all methods": {"on_each_member's_sign": {"agree": 2, "disagree": 0}, "on_each_pair's_order": {"agree": 1, "disagree": 0}}, "HISS against HSE06": {"on_each_member's_sign": {"agree": 2, "disagree": 0}, "on_each_pair's_order": {"agree": 1, "disagree": 0}, "mean_difference": 0.195, "mean_absolute_difference_as_percent_of_the_mean_size": 15.4, "mean_absolute_difference_in_changes_between_members_as_percent_of_their_mean_size": 7.7}, "r²SCAN against HSE06": {"on_each_member's_sign": {"agree": 2, "disagree": 0}, "on_each_pair's_order": {"agree": 1, "disagree": 0}, "mean_difference": -0.065, "mean_absolute_difference_as_percent_of_the_mean_size": 5.1, "mean_absolute_difference_in_changes_between_members_as_percent_of_their_mean_size": 7.7}}}]}